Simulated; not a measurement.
{"formula": "YSbO4", "space_group": "I4_1/a", "property": "band gap under pressure", "method": {"name": "r²SCAN, from cells of slightly less and more volume with the shape and atoms relaxed, at 0 K", "program": "dft", "known_error": "In our tests of r²SCAN on nine mostly stiff crystals without moments, the gap's dE/d ln V was on average 1.0 eV from the measured one and its dE/dP 7 meV per GPa, though a soft crystal's error per GPa can be many times that."}, "notes": ["The slopes leave out spin–orbit coupling, which can change them.", "The remaining notes are on the crystal's structure and ground state.", "The gap in r²SCAN is typically 20 to 30% too narrow, by our tests."], "caution": "Some of these results are doubtful; see the notes after them.", "structure": {"origin_choice": 2, "cell": {"a": 5.212, "c": 11.11}, "sites": [["Y", "4a", 0, 0.25, 0.125], ["Sb", "4b", 0, 0.25, 0.625], ["O", "16f", 0.1805, 0.0034, 0.2864]], "relaxed_in": "r²SCAN", "starting_structure": "a calculated one from the Alexandria database"}, "values": {"gap_slope_with_pressure_meV_per_GPa": 24.6, "gap_slope_with_log_volume_eV": -3.49, "least_direct_gap_slope_with_log_volume_eV": -4.06, "hydrostatic_bulk_modulus_GPa": 142}, "ground_state": {"method": "r²SCAN", "program": "dft", "energy_above_hull_meV_per_atom": 55, "band_gap_eV": 3.31, "band_gap_with_spin_orbit_eV": 3.32, "magnetic_order": "none"}, "notes_on_the_results": {"notes": ["With 2% less and more volume (steps of 0.02 in ln V), and the shape and atoms relaxed, the pressure changes by +2.96 and −2.70 GPa, which is a bulk modulus of 142 GPa. Each 1% of volume changes a by 0.27% and c by 0.46%.", "The r²SCAN gap changes by +71 meV when squeezed and by −69 meV when stretched, so dE/d ln V is −3.49 eV and dE/dP is 24.6 meV per GPa.", "The least direct gap changes by +83 meV when squeezed and by −79 meV when stretched, so its dE/d ln V is −4.06 eV and its dE/dP is 28.7 meV per GPa.", "Its elastic constants didn't settle whether the structure is mechanically stable, and these results are for it with its symmetry kept.", "The remaining notes are on the crystal's structure and ground state.", "The crystal lies 55 meV per atom above another structure of this formula, one from the Materials Project in space group P-1."]}, "run_times": {"this_property": ["r²SCAN relaxation in a fixed cell, 5 runs (12 atoms, 245 k-points): from 6 s (1 step) to 15 s (4 steps) on 16 vCPUs (Intel Xeon), summing to 48 s.", "r²SCAN single point with band energies, 3 runs (12 atoms, 75 k-points, bands at 25 k-points): 11 s each on 4 vCPUs (Intel Xeon), summing to 33 s.", "Together these used 15 vCPU-minutes."]}}